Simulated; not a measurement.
{"property": "binding energies and charge levels of a defect pair", "host": "bulk 2H-MoS₂", "formula": "MoS2", "space_group": "P6_3/mmc", "defect": "N on a site of S next to Ta on a site of Mo", "symbol": "N_S–Ta_Mo", "method": "The defects' values and the gaps are calculated by DFT, and not measured. The main ones are the hybrid HSE06's, with r²SCAN's beside them where those were obtained. The program is the DFT code, a plane-wave PAW code, at 420 eV, with one mean-value k-point in each supercell. In every functional the cell is held at the measured lattice, and the host's sites and the distances between them are r²SCAN's. At each charge r²SCAN relaxed many starts in the small cell (sites, bonds made or broken, spins and random moves), and the best of those in the main cell. HSE06 then relaxed the best few at the charges that might be stable, with further starts where a carrier might settle on one atom. Charged cells have Kumagai and Oba's correction (Phys. Rev. B 89, 195205), by our own code, with the static permittivity. Band edges are the perfect crystal's in the same functional, a hybrid's from a coarse mesh plus r²SCAN's change to a fine one, and they aren't shifted to the measured gap. As a check of the size, r²SCAN's lowest structures were relaxed again in the large cell. There is no spin–orbit coupling, dispersion term or vibrational energy. Each run's spin is collinear and fixed. Open shells with no net spin were tried only on dangling bonds in a covalent crystal, or where some moments had turned over by themselves. Holes on separate anions were mostly tried only with parallel spins, so their net spin is undecided.", "known_error": "Against 60 measured levels of pairs, most of them in Si and none a deep one in an oxide, this method's HSE06 missed by 0.09 eV on average and by at most 0.42, so close levels or spins may be in the wrong order, and 14 of the 60 came out metastable or at or beyond a band's edge. Against 18 measured binding energies HSE06 missed by 0.21 eV on average and by at most 0.74, nearly always binding too strongly. Other functionals' values weren't checked against measurements. Levels in wide-gap oxides and nitrides are probably less sure, since they move with the share of exact exchange. The large cell moved about 95% of r²SCAN's levels and bindings by 0.09 eV or less, though it tends to move a layered host's further. Searching 61 defects again, with three times the random moves, found a lower state in HSE06 for 5 of them, by 0.2 to 0.5 eV, and at 7 of 183 stable charges.", "definitions": "The two parts are nearest neighbours of their kinds of site, and an interstitial lies beside its partner or on an atom beside it. A binding energy is the separate parts' energy less the pair's, so it's positive where they attract. At a fixed charge the parts share it in the cheapest way that their counted states allow, which may leave a hole (h⁺) or an electron (e⁻) to the crystal. At a given Fermi level each has its own stable charge, and electrons come and go at that level. A neutral defect is the lowest of its neutral state and its charged ones with their carriers given to the crystal, at the band's edge or self-trapped. Each charge has the lowest sites, shape and spin that were found for it, so a level may join states on unlike sites. Levels are thermodynamic. Stable charges, structures and unlabelled values are HSE06's. A level at or just beyond an edge is of a localised state, and may lie inside the real gap, above all where HSE06's is too narrow. Another functional's values are for the same charges, from its own valence band, and may lie outside its own gap. They're left out where no such state was obtained in it, or its lowest isn't counted. A state isn't counted if a carrier has over 30% of its weight spread on the far half of the atoms, so shallow, hydrogen-like levels are missing, and such a donor or acceptor shows as charged across the gap. Nor is one in which the host breaks down at an extreme charge, by joining its anions with more holes than the parts bring or by further atoms leaving their sites, though most that have a milder charge's shape do count, as do most pairs with v_O at +2. Such states weren't searched in full. A state's energy is its cell's less the perfect cell's, with its electrons exchanged at the valence band's top and no reservoir for its atoms. Its nearest atoms are in Å from its middle. An atom's moment is the spin in its share of the cell, which can be a neighbour's dangling bond's. A small v is a vacancy.", "notes_with_values_in_HSE06_unless_they_name_another_method": ["Some of these results are doubtful; see the notes after them."], "band_gap_eV": {"HSE06": 1.44, "r2SCAN": 1.0}, "binding_energies": {"at_fixed_charge": [{"reaction": "N_S(0) + Ta_Mo(-1) + h⁺ → N_S–Ta_Mo(0)", "binding_eV": {"HSE06": 0.35}}, {"reaction": "N_S(0) + Ta_Mo(-1) → N_S–Ta_Mo(-1)", "binding_eV": {"HSE06": 0.07, "r2SCAN": 0.04, "r2SCAN_in_the_large_cell": 0.03}}, {"reaction": "N_S(-1) + Ta_Mo(-1) → N_S–Ta_Mo(-2)", "binding_eV": {"HSE06": -0.47, "r2SCAN": -0.43, "r2SCAN_in_the_large_cell": -0.38}}], "by_fermi_level_in_HSE06": [{"fermi_level": "the valence band's top", "reaction": "N_S(0) + Ta_Mo(-1) → N_S–Ta_Mo(0) + e⁻", "binding_eV": {"HSE06": 0.35}}, {"fermi_level": "mid-gap", "reaction": "N_S(-1) + Ta_Mo(-1) → N_S–Ta_Mo(-1) + e⁻", "binding_eV": {"HSE06": -0.37}}, {"fermi_level": "the conduction band's bottom", "reaction": "N_S(-1) + Ta_Mo(-1) → N_S–Ta_Mo(-2)", "binding_eV": {"HSE06": -0.47}}], "between_neutral_defects_in_HSE06": {"binding_eV": {"HSE06": 0.35}, "with_their_carriers_in_the_crystal": ["Ta_Mo(-1)"]}, "further_apart_in_r2SCAN": {"charge": -2, "about": "Some pairings beyond nearest neighbours, on the nearest pair's kinds of site, each relaxed once at its spin, with no search. A negative energy means that it's bound more strongly.", "pairings": [{"sites_apart_Å": 3.98, "energy_above_the_nearest_pair_eV": {"r2SCAN": -0.08}}, {"sites_apart_Å": 4.61, "energy_above_the_nearest_pair_eV": {"r2SCAN": -0.36}}, {"sites_apart_Å": 5.08, "energy_above_the_nearest_pair_eV": {"r2SCAN": -0.06}}, {"sites_apart_Å": 5.08, "energy_above_the_nearest_pair_eV": {"r2SCAN": -0.04}}]}}, "stable_charges_in_HSE06": [0, -1, -2], "charge_transition_levels": [{"transition": "(0/-1)", "above_valence_band_eV": {"HSE06": 0.27, "r2SCAN": 0.16, "r2SCAN_in_the_large_cell": 0.15}, "below_conduction_band_in_HSE06_eV": 1.16}, {"transition": "(-1/-2)", "above_valence_band_eV": {"HSE06": 0.82, "r2SCAN": 0.6, "r2SCAN_in_the_large_cell": 0.53}, "below_conduction_band_in_HSE06_eV": 0.62}], "parts_alone": {"N_S": {"stable_charges_in_HSE06": [0, -1], "charge_transition_levels": [{"transition": "(0/-1)", "above_valence_band_eV": {"HSE06": 0.28, "r2SCAN": 0.12, "r2SCAN_in_the_large_cell": 0.11}, "below_conduction_band_in_HSE06_eV": 1.16}]}, "Ta_Mo": {"stable_charges_in_HSE06": [-1], "charge_transition_levels": []}}, "states": [{"method": "HSE06", "charge": 0, "stable_for_fermi_levels_eV": [0.0, 0.27], "net_spin_μB": 0, "structure": "One N lies 0.62 Å from a 3-fold site of S, with 2 Mo at 1.98 Å and 1 Ta at 2.01 Å. One Ta lies on a 6-fold site of Mo, with 1 N at 2.01 Å, 5 S at 2.45 to 2.49 Å and 2 Mo at 3.04 Å. Those two atoms are 2.01 Å apart.", "energy_eV": {"HSE06": -4454.922}, "of_which_Kumagai_Oba_correction_eV": 0, "nearest_atoms": ["N 0.77 -0.44 0.47", "Ta -0.77 0.44 -0.47", "Mo 0.78 -2.18 -0.50", "Mo 2.27 0.42 -0.49", "S -2.43 -0.46 1.08", "S -0.82 2.34 1.08", "S -2.46 -0.45 -1.99", "S -0.83 2.36 -1.99", "S 0.79 -0.45 -2.19", "S -0.82 -3.12 1.06", "S 3.88 -0.44 1.06", "S 2.30 2.27 1.06", "S 2.32 -3.15 1.06", "Mo -2.45 -2.28 -0.45", "Mo 0.75 3.26 -0.45", "Mo -2.43 3.25 -0.45", "Mo -4.03 0.47 -0.45"]}, {"method": "HSE06", "charge": -1, "stable_for_fermi_levels_eV": [0.27, 0.82], "net_spin_μB": 1, "structure": "One N lies 0.60 Å from a 3-fold site of S, with 2 Mo at 2.00 Å and 1 Ta at 2.02 Å. One Ta lies on a 6-fold site of Mo, with 1 N at 2.02 Å, 5 S at 2.45 to 2.47 Å and 2 Mo at 3.04 to 3.05 Å. Those two atoms are 2.02 Å apart. Its largest moments, in μB, are 0.28 on N.", "energy_eV": {"HSE06": -4454.648}, "of_which_Kumagai_Oba_correction_eV": 0.196, "nearest_atoms": ["N 0.77 -0.44 -0.48", "Ta -0.77 0.44 0.48", "Mo 2.27 0.42 0.51", "Mo 0.77 -2.18 0.51", "S -2.43 -0.45 -1.08", "S -0.82 2.33 -1.08", "S -2.46 -0.45 2.01", "S -0.84 2.35 2.01", "S 0.78 -0.45 2.19", "S 3.87 -0.44 -1.06", "S -0.81 -3.12 -1.05", "S 2.32 -3.14 -1.06", "S 2.30 2.27 -1.05", "Mo -2.44 -2.28 0.47", "Mo 0.75 3.25 0.46", "Mo -2.43 3.25 0.46", "Mo -4.03 0.48 0.46"]}, {"method": "HSE06", "charge": -2, "stable_for_fermi_levels_eV": [0.82, 1.44], "net_spin_μB": 0, "structure": "One N lies 0.56 Å from a 3-fold site of S, with 2 Mo at 2.01 Å and 1 Ta at 2.03 Å. One Ta lies on a 6-fold site of Mo, with 1 N at 2.03 Å, 5 S at 2.45 to 2.46 Å and 2 Mo at 3.01 Å. Those two atoms are 2.03 Å apart.", "energy_eV": {"HSE06": -4453.826}, "of_which_Kumagai_Oba_correction_eV": 0.661, "nearest_atoms": ["N 0.76 -0.44 -0.51", "Ta -0.76 0.44 0.51", "Mo 0.75 -2.16 0.53", "Mo 2.25 0.43 0.53", "S -2.46 -0.43 2.04", "S -0.86 2.35 2.04", "S -0.84 2.32 -1.07", "S -2.43 -0.43 -1.07", "S 0.76 -0.44 2.22", "S 3.85 -0.43 -1.04", "S 2.29 -3.13 -1.04", "S -0.81 -3.11 -1.03", "S 2.29 2.26 -1.04", "Mo -2.44 -2.26 0.49", "Mo 0.74 3.24 0.49", "Mo -2.45 3.25 0.48", "Mo -4.04 0.50 0.48"]}], "search": {"charges_tried": [-4, -3, -2, -1, 0, 1, 2], "r2SCAN_relaxations_in_the_small_cell": 300, "r2SCAN_relaxations_in_the_main_cell": 9, "HSE06_relaxations": 5}, "host_crystal": {"lattice": "measured (Physical Review B 65, 0921051, 2002), with the atoms relaxed in r²SCAN", "primitive_cell_Å": ["3.1690 0.0000 0.0000", "-1.5845 2.7444 0.0000", "0.0000 0.0000 12.3240"], "atoms_Å": ["Mo 0.0000 1.8296 3.0810", "Mo 1.5845 0.9148 9.2430", "S 0.0000 1.8296 7.6898", "S 1.5845 0.9148 4.6342", "S 1.5845 0.9148 1.5278", "S 0.0000 1.8296 10.7962"], "static_permittivity_in_r2SCAN_xx_yy_zz": [14.9, 14.9, 6.0], "supercells": {"small": {"atoms": 72, "nearest_image_Å": 11}, "main": {"atoms": 120, "nearest_image_Å": 12.7, "matrix": [[4, 0, 0], [0, -1, -1], [3, 5, 0]], "k_point": [0.23, 0.27, 0.25]}, "large": {"atoms": 240, "nearest_image_Å": 17.6}}}, "notes_on_the_results": {"notes_with_values_in_HSE06_unless_they_name_another_method": ["Ta_Mo(0) has a state whose carrier is too diffuse for this cell (32% of it is on the far half of the atoms), which isn't counted. As the cell gives it, it would be stable by up to 0.09 eV, so a level near that band may be missing."]}, "run_times": ["search of many r²SCAN relaxations, four at a time, in the small cell, 11 runs (72 atoms): 702 to 1,710 s each on 16 vCPUs (AMD EPYC).", "r²SCAN relaxation, in the main cell, 16 runs: 61 to 140 s each on 8 vCPUs (AMD EPYC).", "HSE06 band edges, in the primitive cell (6 atoms): 14 s on 32 vCPUs (AMD EPYC).", "r²SCAN band edges, in the primitive cell, 2 runs (6 atoms): 10 s each on 32 vCPUs (AMD EPYC).", "HSE06 relaxation, in the main cell, 6 runs: 6 to 13 s each on one H100.", "r²SCAN relaxation, in the large cell: 50 s on 32 vCPUs (AMD EPYC).", "r²SCAN relaxation, in the large cell, 3 runs: 5 to 8 s each on one H100."]}